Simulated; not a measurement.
{"formula": "HfTi3N4", "space_group": "Pm-3m", "property": "optical response and colour of a metal", "method": {"name": "r²SCAN", "program": "dft", "known_error": "In our tests on 21 metals, its reflectance near 633 nm missed the measured one by 4 percentage points in the median, but by 19 to 28 in copper, TiN and AuAl₂, and in an earlier test by 38 in VN."}, "notes": ["The spectrum is that of independent particles, without local fields or spin–orbit coupling. The free electrons' damping isn't calculated, but taken as 0.1 eV. The transitions between bands are smeared by 0.1 eV, and their lifetimes, which would smooth peaks and dips, are left out.", "A reflectance is a flat surface's at normal incidence, and the colour is that of its mirror reflection in daylight. They and ε are means over polarisations. The film is free-standing and has that mean ε, and the sunlight is AM1.5G. The sphere is far smaller than the wavelength, and a value for a range is a mean over photon energy. The dip is the lowest clear local minimum from 390 to 750 nm, and its place is only rough.", "The lowest plasmon is taken as the first energy at which ε₁ rises through zero with an ε₂ under 2, or under 5 if that zero is sharp. The strongest peak of energy loss can lie far higher."], "caution": "The crystal's structure or ground state is in some doubt; see the notes after the results.", "values": {"unscreened_plasma_energy_of_free_electrons_eV": 7.64, "lowest_plasmon_eV": 2.77, "interband_onset_eV": null, "width_of_clear_window_above_plasmon_eV": 0.0, "reflectance_percent": {"450 nm": 20, "550 nm": 75, "633 nm": 88, "650 nm": 89}, "permittivity_at_633_nm": {"ε1": -9.1, "ε2": 2.1}, "dip_in_reflectance": {"wavelength_nm": 420, "reflectance_percent": 9}, "interband_ε2": {"0.5 eV": 24, "0.75 eV": 5.8, "1 eV": 3.6, "1.25 eV": 3.0, "1.5 eV": 1.5, "2 eV": 1.3, "3 eV": 1.6, "5 eV": 6.4}, "plasmonic_quality_−ε1/ε2_at_633_nm": 4.4, "colour_CIELAB": {"L*": 89, "a*": -7, "b*": 52, "C*": 52}, "sunlight_absorbed_by_an_opaque_piece_percent": 22, "daylight_through_a_10_nm_film_percent": 73, "absorption_of_a_small_sphere_in_water_um2_per_um3": {"400 to 700 nm": 49, "700 to 1350 nm": 1.4}, "mean_interband_ε2_from_800_to_2500_nm": 5.4}, "structure": {"cell": {"a": 4.325}, "sites": [["Hf", "1a", 0, 0, 0], ["Ti", "3c", 0, 0.5, 0.5], ["N", "1b", 0.5, 0.5, 0.5], ["N", "3d", 0.5, 0, 0]], "relaxed_in": "r²SCAN", "starting_structure": "an ordered model of a disordered alloy, made by putting other elements into a structure from the Materials Project or the Crystallography Open Database and relaxing it with the learned potential PET-OMat"}, "ground_state": {"method": "r²SCAN", "program": "dft", "energy_above_hull_meV_per_atom": 37, "magnetic_order": "none"}, "notes_on_the_results": {"notes": ["With the transitions between bands, the lowest plasmon lies at 2.77 eV, where the mean ε₁ rises through zero and ε₂, with the free electrons' part, is 1.7.", "Up to 8 eV, the mean ε₂ of the transitions between bands has a local peak of 8.8 at 6.9 eV. It is already over 1 at 0.3 eV, the lowest energy that is looked at, so no onset is given. It is over 1 at the plasmon, so no clear window, in which it would stay under 1, opens there.", "Between 0.5 and 5 eV, a small sphere of it in water absorbs with its most prominent peak at 2.40 eV, where its cross-section for each volume is 138 μm² per μm³ and ε is −3.3 + 1.8i. The sphere's plasmon needs ε₁ near −3.5 and a small ε₂.", "The remaining notes are on the crystal's structure and ground state.", "Another structure of this formula, one from Alexandria in space group Cmmm, lies 6 meV per atom below the crystal."]}, "run_times": {"this_property": ["r²SCAN single point with independent-particle optics (8 atoms, 686 k-points, 48 empty bands): 3.6 min on 4 vCPUs (AMD EPYC)."]}}